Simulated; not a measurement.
{"formula": "Bi2ZnF8", "space_group": "C2/m", "property": "Bader charges", "method": {"name": "r²SCAN, with Bader's analysis of the density", "program": "our DFT code", "known_error": "In our tests on over 100 crystals, our DFT code's and VASP's mean charges of an element differed by 0.01 e in the median, and by about 0.3 e at most, in perchlorates, where our DFT code's match a calculation with all the electrons."}, "notes": ["A Bader charge is not an oxidation state: in a salt it's usually smaller, and in an alloy it also counts how the atoms share the space.", "Our own script averages the atoms' charges, and gives any maximum of the density on a bond between two like atoms of a non-metal or metalloid to those atoms.", "The values leave out spin–orbit coupling.", "The remaining notes are on the crystal's structure and ground state.", "Without spin–orbit coupling, the gap in r²SCAN of a compound of Pb, Bi or Po can be far wider than the real one, as it is in PbTe and Bi₂Te₃.", "With spin–orbit coupling a gap in r²SCAN is usually too narrow, so it needn't be nearer the real one than the gap without."], "values": {"mean_charges_e": {"Bi": 2.29, "Zn": 1.55, "F": -0.77}, "mean_basin_volumes_Å3": {"Bi": 16.6, "Zn": 8.5, "F": 14.6}}, "structure": {"cell": {"a": 9.821, "b": 7.3, "c": 4.714, "beta": 109.96}, "sites": [["Bi", "4i", 0.3223, 0, 0.6485], ["Zn", "2a", 0, 0, 0], ["F", "4i", 0.1286, 0, 0.7573], ["F", "4i", 0.4107, 0, 0.1607], ["F", "8j", 0.1421, 0.1887, 0.2618]], "relaxed_in": "r²SCAN", "starting_structure": "a calculated one from the Alexandria database"}, "ground_state": {"method": "r²SCAN", "program": "our DFT code", "energy_above_hull_meV_per_atom": 25, "magnetic_order": "none"}, "run_times": {"this_property": ["Our DFT code, r²SCAN single point with Bader charges (11 atoms, 256 k-points): 23 s on 4 vCPUs (AMD EPYC)."]}}